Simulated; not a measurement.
{"formula": "TiPdZn", "space_group": "P-3m1", "property": "Bader charges", "method": {"name": "r²SCAN, with Bader's analysis of the density", "program": "our DFT code", "known_error": "In our tests on over 100 crystals, our DFT code's and VASP's mean charges of an element differed by 0.01 e in the median, and by about 0.3 e at most, in perchlorates, where our DFT code's match a calculation with all the electrons."}, "notes": ["Sites are numbered by element in the order of the structure's list, and are given only where an element's atoms differ by 0.05 e or more.", "A Bader charge is not an oxidation state: in a salt it's usually smaller, and in an alloy it also counts how the atoms share the space.", "Our own script averages the atoms' charges, and gives any maximum of the density on a bond between two like atoms of a non-metal or metalloid to those atoms.", "Electrons between the atoms, as in an electride, count as an atom's unless the density has a maximum there."], "caution": "The crystal's structure or ground state is in some doubt; see the notes after the results.", "values": {"mean_charges_e": {"Ti": 1.46, "Pd": -1.33, "Zn": -0.13}, "charges_of_unlike_sites_e": {"Zn1": -0.23, "Zn2": -0.04}, "mean_basin_volumes_Å3": {"Ti": 10.0, "Pd": 20.7, "Zn": 14.5}}, "structure": {"cell": {"a": 4.415, "c": 5.353}, "sites": [["Ti", "2d", "1/3", "2/3", 0.2108], ["Pd", "2d", "1/3", "2/3", 0.727], ["Zn", "1a", 0, 0, 0], ["Zn", "1b", 0, 0, 0.5]], "relaxed_in": "r²SCAN", "starting_structure": "a calculated one from the Open Quantum Materials Database"}, "ground_state": {"method": "r²SCAN", "program": "our DFT code", "energy_above_hull_meV_per_atom": 30, "magnetic_order": "none"}, "notes_on_the_results": {"notes": ["The remaining notes are on the crystal's structure and ground state.", "The crystal lies 30 meV per atom above another structure of this formula, one built by analogy with a form of TiPtAl, in space group P6_3/mmc."]}, "run_times": {"this_property": ["Our DFT code, r²SCAN single point with Bader charges (6 atoms, 972 k-points): 23 s on 4 vCPUs (Intel Xeon)."]}}